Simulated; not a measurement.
{"formula": "P3Te2O12", "space_group": "R-3", "property": "orbital make-up of the electronic states", "method": {"name": "r²SCAN, with Löwdin's projections of the states", "program": "our DFT code", "known_error": "In our tests on 61 crystals, our DFT code and VASP agreed within 0.05 eV on a centre and 1 point on a share nine times in ten, but another choice of orbitals often changes a share by 10 to 60% of itself, and typically moves a centre by 0.1 eV, or by 0.3 for an early metal's d and 0.7 for a metal's p."}, "notes": ["Our DFT code projects the states on free atoms' orbitals, made orthogonal by Löwdin's method, and our own script averages over energy, so counts and shares are approximate.", "A shell's centre is the mean energy of the middle 80% of its filled states, over all its element's atoms, and its marks are the means around their 10% and 90% points. Its count includes its share of the bonds, so a formally empty shell has one too.", "What a shell has below the lowest energy that is counted, as in the 2s bands of N, O and F, is left out, so its count can be short.", "Energies are from the valence-band top, and states are counted down to −12 eV, or −17 for Te 5s. A shell may have gaps between its marks, so its centre is a mean and needn't be a level. Weight in a distant band can pull a mark far out, and the centre too.", "The shares of the highest filled and the lowest empty state are means over any states that are degenerate with them. Those within 0.3 eV can differ, since a flatter band nearby can outweigh that state.", "The rest of the states lies in shells that aren't named, such as most elements' outer s, or in no orbital, as between the atoms.", "These states are calculated without spin–orbit coupling, which would split Te 5p.", "The remaining notes are on the crystal's structure and ground state.", "r²SCAN can choose the wrong magnetic order, or give one to a crystal that really has none."], "caution": "The crystal's structure or ground state is in some doubt; see the notes after the results.", "structure": {"cell": {"a": 8.611, "c": 21.924}, "sites": [["P", "18f", 0.0021, 0.3023, 0.2537], ["Te", "6c", 0, 0, 0.1579], ["Te", "6c", 0, 0, 0.3623], ["O", "18f", 0.0185, 0.7596, 0.6814], ["O", "18f", 0.0341, 0.1945, 0.5799], ["O", "18f", 0.0771, 0.2284, 0.8938], ["O", "18f", 0.0856, 0.2134, 0.2126]], "relaxed_in": "r²SCAN", "starting_structure": "a calculated one from the Materials Project"}, "values": {"filled_shells": {"P 3p": {"electrons_per_atom": 1.0, "centre_eV": -6.19, "lower_mark_eV": -8.5, "upper_mark_eV": -3.3}, "Te 5s": {"electrons_per_atom": 1.5, "centre_eV": -9.31, "lower_mark_eV": -13.5, "upper_mark_eV": -0.4}, "Te 5p": {"electrons_per_atom": 1.6, "centre_eV": -7.31, "lower_mark_eV": -9.9, "upper_mark_eV": -3.2}, "O 2p": {"electrons_per_atom": 4.9, "centre_eV": -4.01, "lower_mark_eV": -8.0, "upper_mark_eV": -1.7}}, "shares_within_0.3_eV_of_the_valence_band_top_percent": {"O 2p": 60, "Te 5s": 28, "Te 5p": 2, "P 3p": 2, "the rest": 9}, "shares_within_0.3_eV_of_the_conduction_band_bottom_percent": {"O 2p": 56, "Te 5s": 30, "P 3p": 2, "Te 5p": 1, "the rest": 10}, "shares_of_the_highest_filled_state_percent": {"O 2p": 60, "Te 5s": 28, "P 3p": 2, "Te 5p": 2, "the rest": 7}, "shares_of_the_lowest_empty_state_percent": {"O 2p": 55, "Te 5s": 31, "P 3p": 3, "Te 5p": 2, "the rest": 9}}, "ground_state": {"method": "r²SCAN", "program": "our DFT code", "energy_above_hull_meV_per_atom": 57, "magnetic_order": "antiferromagnetic", "kind_of_order_is_decided_in_this_method": false}, "notes_on_the_results": {"notes": ["The remaining notes are on the crystal's structure and ground state.", "Each spin is spread over several atoms or lies between them. The spin density's absolute value adds up to 1.11 μB per formula unit, and the moments within atomic spheres, without their signs, to 0.75. The state that counts as parallel spins has a net moment of 1.00 μB per formula unit.", "Where a spin is spread over several atoms, as here, the gap in r²SCAN was typically about half of HSE06's in our tests.", "By the formula's charges, its Te has a partly filled s shell, so in the real crystal those ions may split into two valences, and have no moments. In our tests the lowest forms of BaBiO₃, SrBiO₃ and BiO₂ had two Bi sites and no moments.", "In a separate calculation of its elastic constants, with parallel spins, a strained cell relaxed to 0.6 meV per atom below this state, so the crystal would distort."]}, "run_times": {"this_property": ["Our DFT code, r²SCAN single point with density of states (68 atoms, 4×4×4 k-mesh, 8×8×8 k-mesh for the density of states, spin-polarised): 11 min on 16 vCPUs (Intel Xeon)."]}}